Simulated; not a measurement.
{"formula": "RbLa2Ti2NbO10", "space_group": "P4mm", "property": "band gap", "method": {"name": "HSE06, without phonons or spin–orbit coupling, but for the values that name the coupling", "program": "dft", "known_error": "In our tests on 25 oxides of early transition metals to which it gave 2 to 4 eV, HSE06 missed the measured gap, mostly an edge of absorption, by 0.4 eV on average, and was usually too wide."}, "values": {"band_gap_eV": 3.33, "gap_type": "indirect", "valence_top_at": "X", "conduction_bottom_at": "Z", "least_direct_gap_eV": 3.42, "least_direct_gap_at": "Γ", "band_gap_with_spin_orbit_eV": 3.33}, "structure": {"cell": {"a": 3.85, "c": 15.32}, "sites": [["Rb", "1a", 0, 0, 0], ["La", "1a", 0, 0, 0.3294], ["La", "1a", 0, 0, 0.6155], ["Ti", "1b", 0.5, 0.5, 0.1942], ["Ti", "1b", 0.5, 0.5, 0.4827], ["Nb", "1b", 0.5, 0.5, 0.77], ["O", "1b", 0.5, 0.5, 0.0845], ["O", "1b", 0.5, 0.5, 0.3615], ["O", "1b", 0.5, 0.5, 0.6146], ["O", "1b", 0.5, 0.5, 0.8845], ["O", "2c", 0.5, 0, 0.2306], ["O", "2c", 0.5, 0, 0.4924], ["O", "2c", 0.5, 0, 0.7374]], "relaxed_in": "r²SCAN", "starting_structure": "a calculated one from the Materials Project"}, "ground_state": {"method": "r²SCAN", "program": "dft", "energy_above_hull_meV_per_atom": 18, "band_gap_eV": 2.31, "magnetic_order": "none"}, "notes_on_the_results": {"notes": ["Spin–orbit coupling doesn't change the gap in r²SCAN on this structure, and so is taken not to change HSE06's."]}, "run_times": {"this_property": ["HSE06 single point with band energies (16 atoms, 36 k-points, bands at 4 k-points): 19 s on 16 vCPUs (AMD EPYC).", "r²SCAN+SOC single point with band energies (16 atoms, 36 k-points, with a search for the band edges over many further k-points): 62 s on 16 vCPUs (Intel Xeon).", "Together these used 22 vCPU-minutes.", "Of these, the runs added for a study of the band edges with spin–orbit coupling (methods run: r²SCAN+SOC) used 17 vCPU-minutes.", "A calculation may also rest on runs that weren't added for it."]}}